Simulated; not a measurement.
{"formula": "La2(SeO3)3", "space_group": "P-1", "property": "Bader charges", "method": {"name": "r²SCAN, with Bader's analysis of the density", "program": "our DFT code", "known_error": "In our tests on over 100 crystals, our DFT code's and VASP's mean charges of an element differed by 0.01 e in the median, and by about 0.3 e at most, in perchlorates, where our DFT code's match a calculation with all the electrons."}, "notes": ["Sites are numbered by element in the order of the structure's list, and are given only where an element's atoms differ by 0.05 e or more.", "A Bader charge is not an oxidation state: in a salt it's usually smaller, and in an alloy it also counts how the atoms share the space.", "Our own script averages the atoms' charges, and gives any maximum of the density on a bond between two like atoms of a non-metal or metalloid to those atoms.", "The remaining notes are on the crystal's structure and ground state.", "The gap in r²SCAN is typically 20 to 30% too narrow, by our tests."], "values": {"mean_charges_e": {"La": 2.3, "Se": 2.06, "O": -1.2}, "charges_of_unlike_sites_e": {"O1": -1.2, "O2": -1.19, "O3": -1.2, "O4": -1.16, "O5": -1.2, "O6": -1.21, "O7": -1.16, "O8": -1.23, "O9": -1.21}, "mean_basin_volumes_Å3": {"La": 18.1, "Se": 17.3, "O": 15.8}}, "structure": {"cell": {"a": 7.209, "b": 8.109, "c": 9.386, "alpha": 70.54, "beta": 75.76, "gamma": 63.77}, "sites": [["La", "2i", 0.1303, 0.346, 0.3241], ["La", "2i", 0.2707, 0.6929, 0.8736], ["Se", "2i", 0.0528, 0.8196, 0.2589], ["Se", "2i", 0.3056, 0.2346, 0.9651], ["Se", "2i", 0.3688, 0.7787, 0.4927], ["O", "2i", 0.032, 0.3347, 0.5963], ["O", "2i", 0.1143, 0.2076, 0.1051], ["O", "2i", 0.1456, 0.7826, 0.6146], ["O", "2i", 0.1603, 0.0309, 0.8306], ["O", "2i", 0.1879, 0.436, 0.8336], ["O", "2i", 0.1889, 0.6646, 0.1469], ["O", "2i", 0.3252, 0.0073, 0.4233], ["O", "2i", 0.3977, 0.3362, 0.055], ["O", "2i", 0.4739, 0.3078, 0.3641]], "relaxed_in": "r²SCAN", "starting_structure": "a guess, made by putting other elements into another crystal's structure, and relaxing or resizing it with learned potentials"}, "ground_state": {"method": "r²SCAN", "program": "our DFT code", "energy_above_hull_meV_per_atom": 8, "magnetic_order": "none"}, "notes_on_the_results": {"notes": ["The remaining notes are on the crystal's structure and ground state.", "The crystal lies 8 meV per atom above another structure of this formula, a measured one (COD 2010987) in space group Pnma."]}, "run_times": {"this_property": ["Our DFT code, r²SCAN single point with Bader charges (28 atoms, 100 k-points): 28 s on 16 vCPUs (AMD EPYC)."]}}